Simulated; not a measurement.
{"title": "On SnF₄(001), one Sn atom takes 4 hfac in exchange for the surface's halide", "sort": "ligand exchange", "process": "A model of a step in thermal atomic layer etching. Materials and reagents are varied systematically, so this pair needn't be a known or workable etch.", "surface": "SnF₄(001). The reacting atom is one of the top Sn atoms, chosen for its low coordination. It starts with 6 F as neighbours, of which 2 F are terminal.", "notation": "Each energy is that of its equation's right side less the left, so it's negative where energy is released. What isn't in square brackets is a gas. hfac is hexafluoroacetylacetonate.", "series": [{"series": "On fluorides and fluorinated surfaces, a metal atom takes 4 hfac in exchange for the surface's halide", "what_changes": "the surface", "here": "SnF₄(001)"}, {"series": "On SnF₄(001), one Sn atom takes 4 of an anionic ligand in exchange for the surface's halide", "what_changes": "the ligand", "here": "hfac"}, {"series": "On SnF₄(001), one Sn atom takes one hfac after another", "what_changes": "their number", "here": 4}, {"series": "On fluorides and fluorinated surfaces, a metal atom takes as many hfac as its valence", "what_changes": "the surface", "here": "SnF₄(001)"}], "method": {"slab": "The slab was cut from the crystal, at r²SCAN+rVV10's lattice, as a stoichiometric and nonpolar one whose ending the learned potential PET-MAD chose. Both its sides were relaxed in r²SCAN+rVV10 before its lowest atoms were held. For this record DFT relaxed all but the 40 held atoms of the slab's 150 (Sn₃₀F₁₂₀), in a periodic cell of 12.84 by 12.84 Å at 90° (1.65 nm²) that is 30 Å high.", "dft": "Plane-wave PAW DFT in our DFT code, with a cutoff of 570 eV (around which the plane waves fade out), the Γ point alone, Gaussian smearing of 0.02 eV and a dipole correction. Each gas is one molecule in a box, at the same cutoff. Structures were converged on r²SCAN+rVV10's own forces, to 0.03 eV/Å unless a doubt says otherwise, by our optimiser, in which a learned potential only chooses the next point. Each energy is then a single point with a search for lower electronic states, magnetic ones included. The values in HSE06-D3(BJ), rev-vdW-DF2, RPBE and ωB97M-V are such single points on r²SCAN+rVV10's structures, and not those methods' own minima or saddles. RPBE has no dispersion term, so can put a state that dispersion binds, as it does a large adsorbed molecule, far too high.", "search": "Each changed surface was searched with the potential PET-MAD-S 1.6, learned from r²SCAN without spin, with D3(BJ) added, in 480 to 624 relaxations from random starts, short hot dynamics, ligands placed anew and hops of anions. Only forms in which every ligand is whole and bonded to the reacting atom, and no other metal atom has moved by over 1.6 Å, were counted. Those counts include a deeper search, from new starts and with more moves of anions, for the surface with 3 hfac on its Sn atom and 3 F fewer, the surface with 4 hfac on its Sn atom and 4 F fewer and the surface without its Sn atom and 4 F. For the surface with 3 hfac on its Sn atom and 3 F fewer, DFT also relaxed a form that was found from another start. For the surface with 4 hfac on its Sn atom and 4 F fewer, DFT also relaxed a form that was found from another start. The vacancy was also searched without the limit on moves, which gained 0.1 eV at most. Molecules' shapes and spins were searched with the learned potential OrbMol-v2. DFT relaxed the lowest one or few of each, and its own lowest is given. A lower form may exist.", "crystal": "The bulk crystal is SnF₄ in the space group I4/mmm, relaxed in r²SCAN+rVV10, with a 6×6×7 mesh of k-points."}, "known_errors": ["This sort missed our check against the temperatures at which chlorosilanes and TiCl₄ begin to etch fluoride powders, which tests only an order. Over 17 cases, the energy of an atom's whole removal from one flat face in r²SCAN+rVV10 put 28 of 38 like pairs (74%) in the measured order, where the mark was 75% and chance gives 50%. Those cases rest on seven slabs, and no other ligand or sort of surface was tested.", "A search with twice the effort and another seed led DFT to a form of one of the changed surfaces over 0.1 eV lower in 11 of 46 repeated cases (by up to 1.33 eV). Those repeats were made without any deeper search. On halides, slabs with 1.5 to 2.1 times the atoms changed 12 cases' energies by 0.076 eV on average (2.1% of their mean size), and by at most 0.22. VASP, on the same structures and where it found the same total moments, changed 26 cases' energies by 0.035 eV on average (1.3% of their mean size), and by at most 0.18. A finer k-mesh changed 24 cases' energies by 0.007 eV on average (0.2% of their mean size), and by at most 0.08.", "With two or more ligands on the atom, one search alone can miss a far lower form. ", "Molecules and crystals passed our check of the changes between like cases, against measured or tabulated enthalpies, which include the vibrations that these energies lack. r²SCAN+rVV10's mean errors, with their shares of the enthalpies' mean size, were 0.17 eV (5%) for 19 sublimations of halides, 0.10 eV (9%) for 13 gaseous dimers and adducts, 0.31 eV (33%) for 9 gas reactions that each exchange two to four F for Cl (half of it from InF₃ alone) and 0.33 eV (35%) for 4 reactions that form gaseous acetylacetonates. In the first two groups its values mostly lie above the enthalpies. On r²SCAN+rVV10's structures the four shares were 4, 8, 50 and 52% in HSE06-D3(BJ); 11, 10, 39 and 46% in rev-vdW-DF2; 43, 42, 41 and 53% in RPBE; 4, 5, 35 and 24% in ωB97M-V.", "Energies are electronic ones, extrapolated to no smearing, with no zero-point, thermal or entropy terms and no spin–orbit coupling. They hold for this slab and coverage, and the slab's size wasn't varied for this case.", "These are differences between minima. No barrier was calculated, nor any decomposition of the ligands, and each gas is the one written molecule, though some would condense or form larger ones."], "doubts": ["Some of these results are doubtful; see the notes after them."], "values": [{"quantity": "energy to take up the last ligand from its acid", "definition": "[the surface with 3 hfac on its Sn atom and 3 F fewer] + Hhfac → [the surface with 4 hfac on its Sn atom and 4 F fewer] + HF", "eV": {"r²SCAN+rVV10": 0.74, "HSE06-D3(BJ)": 0.75, "rev-vdW-DF2": 0.63, "ωB97M-V": 0.63}}, {"quantity": "energy for the atom to leave with its ligands", "definition": "[the surface with 4 hfac on its Sn atom and 4 F fewer] → [the surface without its Sn atom and 4 F] + Sn(hfac)₄", "eV": {"r²SCAN+rVV10": 2.33, "HSE06-D3(BJ)": 1.62, "rev-vdW-DF2": 1.33, "RPBE": -1.64, "ωB97M-V": 2.25}, "agreement": "The 4 methods with dispersion agree on the sign, and span 1.00 eV, or 43% of r²SCAN+rVV10's value. RPBE, without dispersion, has the opposite sign to r²SCAN+rVV10."}, {"quantity": "energy for the atom to leave as its plain halide", "definition": "[the starting surface] → [the surface without its Sn atom and 4 F] + SnF₄", "eV": {"r²SCAN+rVV10": 4.56, "HSE06-D3(BJ)": 4.04, "rev-vdW-DF2": 3.28, "RPBE": 1.47, "ωB97M-V": 4.3}, "agreement": "The 4 methods with dispersion agree on the sign, and span 1.28 eV, or 28% of r²SCAN+rVV10's value. RPBE, without dispersion, has the same sign as r²SCAN+rVV10."}, {"quantity": "energy of the whole removal from this site", "definition": "[the starting surface] + 4 Hhfac → [the surface without its Sn atom and 4 F] + Sn(hfac)₄ + 4 HF", "eV": {"r²SCAN+rVV10": 4.12, "HSE06-D3(BJ)": 3.95, "rev-vdW-DF2": 3.24, "RPBE": 3.04, "ωB97M-V": 3.83}, "agreement": "The 4 methods with dispersion agree on the sign, and span 0.88 eV, or 21% of r²SCAN+rVV10's value. RPBE, without dispersion, has the same sign as r²SCAN+rVV10."}, {"quantity": "energy of the whole removal from the bulk crystal", "definition": "[one Sn atom's share of the bulk crystal] + 4 Hhfac → Sn(hfac)₄ + 4 HF", "eV": {"r²SCAN+rVV10": 1.68, "HSE06-D3(BJ)": 1.65, "rev-vdW-DF2": 1.43, "RPBE": 1.86, "ωB97M-V": 1.5}, "agreement": "The 4 methods with dispersion agree on the sign, and span 0.25 eV, or 15% of r²SCAN+rVV10's value. RPBE, without dispersion, has the same sign as r²SCAN+rVV10."}], "notes": ["In the search for the surface with 3 hfac on its Sn atom and 3 F fewer, the learned potential met a form 0.53 eV below the given one, in which a ligand was no longer bonded to the reacting atom, and which DFT didn't calculate. That form was passed over, so the state may be metastable.", "With 3 hfac, the Sn atom has moved 2.7 Å from its site, and is already partly removed.", "With 4 hfac, the Sn atom has moved 5.5 Å from its site, and is already partly removed."], "states": {"about": "All of these are r²SCAN+rVV10's, unless a key names another method. An atom's number is its place in the cell, and a bonded neighbour is any atom within about 1.3 times the sum of the covalent radii. A slab's gap and edges are those of the whole thin slab at its k-points, surface states and underside included, so they aren't the material's own. Where a molecule has no bound empty level, its LUMO is a state of its box. The dipole is the whole cell's, and is positive where its positive end is on top. Numbers differ from state to state. Positions are those of the reacting atom, its ligands and their bonded neighbours, or of the atoms around a vacancy, with the vacuum along +z.", "each": [{"state": "the starting surface", "formula": "Sn₃₀F₁₂₀", "bonded_neighbours_Å": {"Sn13": "F79 1.87, F80 1.89, F78 2.03, F83 2.03, F117 2.03, F92 2.03"}, "bonds_that_tie_it_to_the_surface_Å": {"Sn13": [2.03, 2.03, 2.03, 2.03]}, "bader_charges_e": {"Sn13": 2.87}, "gap_eV": {"r²SCAN+rVV10": 4.47, "HSE06-D3(BJ)": 5.94}, "band_edges_from_the_vacuum_eV": {"r²SCAN+rVV10": {"highest_filled": -11.32, "lowest_empty": -6.85}, "HSE06-D3(BJ)": {"highest_filled": -12.55, "lowest_empty": -6.61}}, "dipole_e_Å": 0.0, "positions_Å": "Sn13 6.42 0.00 15.54; F78 7.06 1.93 15.56; F79 6.42 0.00 17.41; F80 6.42 0.00 13.65; F83 8.35 -0.64 15.56; F92 5.78 -1.93 15.56; F117 4.49 0.64 15.56"}, {"state": "the surface with 3 hfac on its Sn atom and 3 F fewer", "formula": "Sn₃₀C₁₅H₃O₆F₁₃₅", "other_starts_relaxed_by_dft_lie_higher_by_eV": [0.37, 0.37, 0.48, 0.59], "bonded_neighbours_Å": {"Sn13": "O176 2.02, O174 2.03, O160 2.09, O162 2.14, O148 2.18, F81 2.11, F77 2.17"}, "bonds_that_tie_it_to_the_surface_Å": {"Sn13": [2.11, 2.17]}, "ligands'_bonds_to_metal_atoms_Å": ["hfac: O148–Sn13 2.18, O160–Sn13 2.09", "hfac: O162–Sn13 2.14, O174–Sn13 2.03", "hfac: O176–Sn13 2.02, O188–Sn10 2.05"], "rise_from_its_starting_place_Å": 2.32, "bader_charges_e": {"Sn13": 2.73, "O148": -1.22, "O160": -1.19, "O162": -1.19, "O174": -1.17, "O176": -1.24, "O188": -1.21, "sum over the ligands": -1.82}, "gap_eV": {"r²SCAN+rVV10": 2.67, "HSE06-D3(BJ)": 3.46}, "dipole_e_Å": 1.57}, {"state": "the surface with 4 hfac on its Sn atom and 4 F fewer", "formula": "Sn₃₀C₂₀H₄O₈F₁₄₀", "other_starts_relaxed_by_dft_lie_higher_by_eV": [0.66, 0.7, 0.79, 0.8, 0.81], "bonded_neighbours_Å": {"Sn13": "O201 2.00, O173 2.01, O187 2.04, O159 2.07, O147 2.09, O175 2.11"}, "bonds_that_tie_it_to_the_surface_Å": {"Sn13": "none"}, "ligands'_bonds_to_metal_atoms_Å": ["hfac: O147–Sn13 2.09, O159–Sn13 2.07", "hfac: O161–Sn10 2.13, O173–Sn13 2.01", "hfac: O175–Sn13 2.11, O187–Sn13 2.04", "hfac: O189–Sn4 2.15, O201–Sn13 2.00"], "rise_from_its_starting_place_Å": 4.38, "bader_charges_e": {"Sn13": 2.69, "O147": -1.2, "O159": -1.2, "O161": -1.22, "O173": -1.23, "O175": -1.21, "O187": -1.19, "O189": -1.18, "O201": -1.21, "sum over the ligands": -2.44}, "gap_eV": {"r²SCAN+rVV10": 2.59, "HSE06-D3(BJ)": 3.48}, "band_edges_from_the_vacuum_eV": {"r²SCAN+rVV10": {"highest_filled": -7.26, "lowest_empty": -4.67}, "HSE06-D3(BJ)": {"highest_filled": -7.81, "lowest_empty": -4.34}}, "dipole_e_Å": 2.49, "positions_Å": "Sn4 10.18 -1.24 15.39; Sn10 7.74 3.79 15.55; Sn13 9.32 1.65 19.92; O147 8.59 0.08 21.10; C148 7.81 0.22 22.09; C149 7.68 -1.09 22.90; F150 6.79 -0.98 23.88; F151 8.87 -1.39 23.44; F152 7.31 -2.08 22.09; C153 7.11 1.35 22.48; C154 7.10 2.51 21.73; C155 6.15 3.65 22.13; F156 5.79 3.55 23.42; F157 5.05 3.59 21.38; F158 6.74 4.83 21.95; O159 7.76 2.78 20.67; H160 6.49 1.30 23.37; O161 7.92 4.11 17.65; C162 8.02 5.11 18.42; C163 6.77 5.99 18.59; F164 6.98 7.03 19.38; F165 5.83 5.21 19.16; F166 6.32 6.42 17.42; C167 9.15 5.43 19.18; C168 10.18 4.57 19.43; C169 11.46 5.11 20.09; F170 11.43 4.78 21.41; F171 11.55 6.43 20.01; F172 12.54 4.55 19.57; O173 10.21 3.30 19.22; H174 9.21 6.44 19.57; O175 10.31 2.09 21.72; C176 11.56 1.99 21.89; C177 12.05 2.49 23.26; F178 11.21 3.37 23.79; F179 13.26 3.05 23.17; F180 12.14 1.44 24.09; C181 12.50 1.39 21.05; C182 12.12 0.65 19.94; C183 13.13 -0.26 19.23; F184 12.84 -1.52 19.60; F185 14.38 0.01 19.59; F186 13.00 -0.15 17.92; O187 10.95 0.52 19.45; H188 13.54 1.40 21.33; O189 10.23 -1.54 17.52; C190 9.30 -1.93 18.26; C191 9.75 -2.98 19.32; F192 10.75 -3.73 18.89; F193 8.74 -3.75 19.72; F194 10.18 -2.28 20.40; C195 7.96 -1.47 18.33; C196 7.61 -0.15 18.33; C197 6.13 0.20 18.59; F198 5.97 0.28 19.95; F199 5.30 -0.72 18.15; F200 5.81 1.39 18.11; O201 8.42 0.87 18.30; H202 7.19 -2.20 18.55"}, {"state": "Hhfac", "formula": "C₅H₂O₂F₆", "bonded_neighbours_Å": {"H1": "O14 1.01"}, "bader_charges_e": {"H1": 0.65, "O14": -1.16}}, {"state": "HF", "formula": "HF", "bonded_neighbours_Å": {"H1": "F2 0.92"}, "bader_charges_e": {"H1": 0.72, "F2": -0.72}}, {"state": "the surface without its Sn atom and 4 F", "formula": "Sn₂₉F₁₁₆", "other_starts_relaxed_by_dft_lie_higher_by_eV": [0.0, 0.07, 0.16], "bonded_neighbours_Å": {"F82": "Sn4 1.90", "F78": "Sn21 1.90", "F77": "Sn10 1.86", "F79": "Sn20 1.90", "Sn21": "F113 1.88, F78 1.90, F114 1.92, F123 2.08, F112 2.10, F143 2.13", "Sn15": "F92 1.86, F93 1.88, F102 2.00, F124 2.01, F91 2.04", "Sn10": "F77 1.86, F70 1.88, F67 2.00, F68 2.01, F69 2.04", "Sn20": "F105 1.89, F79 1.90, F111 2.02, F75 2.03, F99 2.04, F110 2.04"}, "gap_eV": {"r²SCAN+rVV10": 3.42, "HSE06-D3(BJ)": 4.88}, "dipole_e_Å": 0.05, "positions_Å": "Sn10 7.72 16.62 15.20; Sn15 5.11 9.08 15.18; Sn20 5.14 15.41 11.73; Sn21 2.71 14.12 15.61; F77 7.22 15.30 16.40; F78 4.50 13.52 15.63; F79 5.30 15.49 13.62; F82 8.34 12.18 15.63"}, {"state": "Sn(hfac)₄", "formula": "SnC₂₀H₄O₈F₂₄", "other_starts_relaxed_by_dft_lie_higher_by_eV": [0.04], "bonded_neighbours_Å": {"Sn1": "8 O at 2.14 to 2.20"}, "bader_charges_e": {"Sn1": 2.7, "O2": -1.19, "O14": -1.18, "O16": -1.2, "O28": -1.19, "O30": -1.19, "O42": -1.2, "O44": -1.19, "O56": -1.18}, "homo_lumo_gap_eV": {"r²SCAN+rVV10": 3.23, "HSE06-D3(BJ)": 4.07}, "positions_Å": "Sn1 10.66 11.38 11.18; O2 10.27 9.64 9.91; C3 10.82 8.51 9.95; C4 10.28 7.56 8.87; F5 8.96 7.41 9.00; F6 10.53 8.08 7.66; F7 10.85 6.35 8.92; C8 11.81 8.06 10.81; C9 12.37 8.88 11.79; C10 13.49 8.32 12.69; F11 14.59 9.05 12.56; F12 13.79 7.05 12.39; F13 13.10 8.36 13.97; O14 12.10 10.08 12.08; H15 12.18 7.06 10.71; O16 9.41 10.00 12.27; C17 8.46 10.18 13.08; C18 8.09 8.90 13.84; F19 7.76 7.93 12.98; F20 7.07 9.09 14.68; F21 9.15 8.48 14.55; C22 7.76 11.35 13.32; C23 8.07 12.51 12.61; C24 7.30 13.80 12.91; F25 6.27 13.61 13.74; F26 6.83 14.34 11.78; F27 8.13 14.69 13.48; O28 8.96 12.66 11.73; H29 6.97 11.36 14.05; O30 11.01 11.95 13.28; C31 11.18 13.09 13.79; C32 11.02 13.08 15.32; F33 11.31 14.26 15.87; F34 9.75 12.77 15.63; F35 11.82 12.16 15.87; C36 11.46 14.29 13.14; C37 11.59 14.31 11.76; C38 11.94 15.63 11.06; F39 10.97 15.95 10.20; F40 13.08 15.50 10.37; F41 12.09 16.65 11.92; O42 11.47 13.35 10.95; H43 11.59 15.19 13.71; O44 12.38 11.27 9.84; C45 12.43 11.57 8.62; C46 13.83 11.32 8.02; F47 14.75 12.02 8.68; F48 14.14 10.02 8.13; F49 13.90 11.66 6.73; C50 11.42 12.04 7.80; C51 10.12 12.24 8.27; C52 9.05 12.76 7.29; F53 8.04 11.88 7.23; F54 9.53 12.93 6.05; F55 8.57 13.93 7.72; O56 9.66 12.07 9.43; H57 11.63 12.24 6.76"}, {"state": "SnF₄", "formula": "SnF₄", "bonded_neighbours_Å": {"Sn1": "F5 1.88, F4 1.88, F2 1.88, F3 1.88"}, "bader_charges_e": {"Sn1": 2.72, "F5": -0.68}}]}, "notes_on_the_results": {"doubts": ["In the surface with 3 hfac on its Sn atom and 3 F fewer the ligands come within 2.7 Å of their periodic images, so its energy is that of a crowded layer.", "In the surface with 4 hfac on its Sn atom and 4 F fewer the ligands come within 2.7 Å of their periodic images, so its energy is that of a crowded layer."]}, "run_times": ["r²SCAN+rVV10 relaxation in our DFT code, with the learned potential PET-MAD choosing the steps, 21 runs (145 to 202 atoms): 55 to 1,331 s each on 16 vCPUs (AMD EPYC, AMD EPYC 9755, Intel Xeon).", "r²SCAN+rVV10 single point in our DFT code, with a search for lower electronic states, 21 runs (145 to 202 atoms): 74 to 602 s each on 16 vCPUs (AMD EPYC, AMD EPYC 9755, Intel Xeon, Intel Xeon 6975P-C).", "search for low forms with the learned potential PET-MAD and D3(BJ), 11 runs (145 to 202 atoms): 1,946 to 8,498 s each on 16 vCPUs (AMD EPYC, Intel Xeon).", "search for low forms with the learned potential PET-MAD and D3(BJ) (150 atoms): 3,029 s on 32 vCPUs (AMD EPYC).", "rev-vdW-DF2 single point in our DFT code, with a search for lower electronic states, 5 runs (145 to 202 atoms): 54 to 234 s each on 16 vCPUs (AMD EPYC, AMD EPYC 9755, Intel Xeon).", "RPBE single point in our DFT code, with a search for lower electronic states, 5 runs (145 to 202 atoms): 41 to 138 s each on 16 vCPUs (AMD EPYC, AMD EPYC 9755).", "HSE06-D3(BJ) single point in our DFT code, with a search for lower electronic states, 2 runs (145 to 150 atoms): 19 to 20 s each on one H200.", "ωB97M-V single point in our DFT code, with a search for lower electronic states, 2 runs (145 to 150 atoms): 34 to 40 s each on one H200.", "HSE06-D3(BJ) single point in our DFT code, with a search for lower electronic states, 2 runs (189 to 202 atoms): 23 to 30 s each on one H100.", "ωB97M-V single point in our DFT code, with a search for lower electronic states, 2 runs (189 to 202 atoms): 54 to 65 s each on one H100.", "search for a molecule's low forms with the learned potential OrbMol-v2, 4 runs (2 to 57 atoms): 13 to 545 s each on 8 vCPUs (AMD EPYC).", "r²SCAN+rVV10 relaxation of a molecule in our DFT code, with the learned potential OrbMol-v2 choosing the steps, 5 runs (2 to 57 atoms): 12 to 310 s each on 16 vCPUs (AMD EPYC).", "r²SCAN+rVV10 single point of a molecule in our DFT code, with a search for lower electronic states, 2 runs (15 to 57 atoms): 29 to 273 s each on 16 vCPUs (AMD EPYC, Intel Xeon).", "rev-vdW-DF2 single point of a molecule in our DFT code, with a search for lower electronic states, 2 runs (15 to 57 atoms): 20 to 136 s each on 16 vCPUs (AMD EPYC, Intel Xeon).", "RPBE single point of a molecule in our DFT code, with a search for lower electronic states, 2 runs (15 to 57 atoms): 13 to 41 s each on 16 vCPUs (AMD EPYC).", "HSE06-D3(BJ) single point of a molecule in our DFT code, with a search for lower electronic states, 2 runs (5 to 15 atoms): 10 to 19 s each on one H200.", "ωB97M-V single point of a molecule in our DFT code, with a search for lower electronic states, 2 runs (5 to 15 atoms): 13 to 22 s each on one H200.", "r²SCAN+rVV10 single point of a molecule in our DFT code, with a search for lower electronic states, 2 runs (2 to 5 atoms): 32 to 35 s each on 8 vCPUs (AMD EPYC).", "rev-vdW-DF2 single point of a molecule in our DFT code, with a search for lower electronic states, 2 runs (2 to 5 atoms): 18 to 20 s each on 8 vCPUs (AMD EPYC).", "RPBE single point of a molecule in our DFT code, with a search for lower electronic states, 2 runs (2 to 5 atoms): 9 to 10 s each on 8 vCPUs (AMD EPYC).", "HSE06-D3(BJ) single point of a molecule in our DFT code, with a search for lower electronic states (2 atoms): 19 s on 8 vCPUs (AMD EPYC).", "ωB97M-V single point of a molecule in our DFT code, with a search for lower electronic states (2 atoms): 66 s on 8 vCPUs (AMD EPYC).", "a run of our DFT code that needed more memory, 2 runs (57 atoms): 93 to 430 s each on 16 vCPUs (AMD EPYC, Intel Xeon).", "r²SCAN+rVV10 single point of a molecule in our DFT code, with a search for lower electronic states (57 atoms): 746 s on 32 vCPUs (Intel Xeon).", "HSE06-D3(BJ) single point of a molecule in our DFT code, with a search for lower electronic states (57 atoms): 302 s on 16 vCPUs (AMD EPYC).", "ωB97M-V single point of a molecule in our DFT code, with a search for lower electronic states (57 atoms): 589 s on 32 vCPUs (AMD EPYC 9755).", "HSE06-D3(BJ) single point in our DFT code, with a search for lower electronic states (145 atoms): 587 s on 16 vCPUs (Intel Xeon 6975P-C).", "ωB97M-V single point in our DFT code, with a search for lower electronic states (145 atoms): 1,337 s on 16 vCPUs (AMD EPYC).", "r²SCAN+rVV10 single point of the bulk crystal in our DFT code, with a search for lower electronic states (5 atoms): 7 s on 16 vCPUs (AMD EPYC).", "rev-vdW-DF2 single point of the bulk crystal in our DFT code, with a search for lower electronic states (5 atoms): 5 s on 16 vCPUs (AMD EPYC).", "RPBE single point of the bulk crystal in our DFT code, with a search for lower electronic states (5 atoms): 6 s on 16 vCPUs (AMD EPYC).", "HSE06-D3(BJ) single point of the bulk crystal in our DFT code, with a search for lower electronic states (5 atoms): 16 s on one H200.", "ωB97M-V single point of the bulk crystal in our DFT code, with a search for lower electronic states (5 atoms): 18 s on one H100."]}